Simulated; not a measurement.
{"formula": "Ba3Sr4Ag4", "space_group": "Immm", "property": "relaxed structure and formation energy", "method": {"name": "r²SCAN", "program": "dft", "known_error": "On alloys and other crystals with few anions or none in our tests, it missed measured formation enthalpies by 0.05 eV per atom and volumes by 1.5% on average. Its competing phases and elements may have used any of our builds. Put on one zero, their energies agreed within 0.13 meV per atom in nine of ten, but about one magnetic run in fifty ended in another state."}, "notes": ["A learned potential took the relaxation's first steps, and DFT finished it. No distortion of lower symmetry was looked for, except any that an order of spins or orbitals brings, so the crystal may be unstable against one.", "The hull is built from a list of measured and predicted phases of these elements, in the same method. Most of those were relaxed by a learned potential and then loosely by DFT, which in a few left the potential's cell as it was.", "In our tests the cohesive energies of 22 transition metals missed by 0.4 eV per atom on average, and a compound carries its elements' errors in proportion.", "The states at the Fermi level are averaged over about 0.1 eV.", "A label such as Ba1 counts that element's sites, in the structure's order.", "The formation energy is relative to bcc Ba, fcc Sr (ferromagnetic in r²SCAN, unlike the real metal; the moments lower that metal by about 8 meV per Sr atom) and fcc Ag.", "Our list of phases has no other structure of this formula, so none was compared.", "r²SCAN can give a metal moments that are too large, or that the real one lacks, and can choose the wrong order."], "caution": "Some of these results are doubtful; see the notes after them.", "values": {"formation_energy_eV_per_atom": -0.155, "energy_above_hull_meV_per_atom": 60, "cohesive_energy_eV_per_atom": 2.41, "band_gap_eV": 0.0, "states_at_fermi_level_per_eV_per_atom": 0.76, "unenhanced_sommerfeld_coefficient_mJ_per_K2_per_mol_of_atoms": 1.8, "density_g_per_cm3": 4.56, "volume_Å3_per_atom": 39.5, "magnetic_order": "ferromagnetic", "kind_of_order_is_decided_in_this_method": false, "net_moment_μB_per_formula_unit": 0.12, "dimensions_of_bonding": 3, "is_polar": false, "nearest_neighbours_Å": {"Sr–Ag": 3.33, "Ba–Ag": 3.57}, "neighbours": {"Ba1": "4 Ag at 3.71 Å, 8 Sr at 4.39 Å and 2 Ba at 4.47 Å", "Ba2": "6 Ag (2 at 3.57 and 4 at 3.63 Å), 1 Ba at 3.81 Å and 4 Sr at 4.13 Å", "Sr": "4 Ag (2 at 3.33, 1 at 3.44 and 1 at 3.50 Å), 3 Sr (1 at 3.79 and 2 at 3.96 Å) and 4 Ba (2 at 4.13 and 2 at 4.39 Å)", "Ag1": "2 Sr at 3.44 Å and 6 Ba (4 at 3.63 and 2 at 3.71 Å)", "Ag2": "6 Sr (4 at 3.33 and 2 at 3.50 Å) and 2 Ba at 3.57 Å"}, "lowest_mixture_of_other_formulas": [{"formula": "SrAg", "space_group": "Pnma", "share_of_atoms": 0.654, "formation_energy_eV_per_atom": -0.29, "structure_is_from": "the Materials Project"}, {"formula": "Ba13Sr2", "space_group": "P-1", "share_of_atoms": 0.273, "formation_energy_eV_per_atom": -0.022, "structure_is_from": "Alexandria"}, {"formula": "BaAg", "space_group": "Pnma", "share_of_atoms": 0.073, "formation_energy_eV_per_atom": -0.267, "structure_is_from": "the Materials Project"}], "energy_above_that_mixture_meV_per_atom": 60}, "structure": {"cell": {"a": 4.473, "b": 10.184, "c": 19.076}, "sites": [["Ba", "2a", 0, 0, 0], ["Ba", "4j", 0.5, 0, 0.4001], ["Sr", "8l", 0, 0.3137, 0.3287], ["Ag", "4h", 0, 0.2091, 0.5], ["Ag", "4i", 0, 0, 0.2542]], "relaxed_in": "r²SCAN", "before_relaxation": {"source": "a calculated one from the Alexandria database", "space_group": "Immm", "cell": {"a": 4.502, "b": 10.283, "c": 19.01}, "sites": [["Ba", "2a", 0, 0, 0], ["Ba", "4j", 0.5, 0, 0.3976], ["Sr", "8l", 0, 0.3129, 0.3294], ["Ag", "4h", 0, 0.2091, 0.5], ["Ag", "4i", 0, 0, 0.2521]]}}, "notes_on_the_results": {"notes": ["The magnetic order is undecided, since no order with opposed spins was tried."]}, "run_times": {"relaxation_and_ground_state": ["The learned potential PET-MAD, first guess at the structure, which DFT may not use (11 atoms): 17 s on 4 vCPUs (AMD EPYC).", "r²SCAN single point, 4 runs (11 atoms): from 14 s (80 k-points, light settings) to 93 s (80 k-points, spin-polarised, light settings) on 4 vCPUs (AMD EPYC), summing to 3.9 min.", "r²SCAN relaxation, 3 runs (11 atoms): from 33 s (225 k-points, 4 steps) to 68 s (225 k-points, spin-polarised, 4 steps) on 16 vCPUs, summing to 2.7 min.", "r²SCAN single point with band energies (11 atoms, 225 k-points, bands at 116 k-points, spin-polarised): 74 s on 16 vCPUs (AMD EPYC).", "Together these used 79 vCPU-minutes."]}}